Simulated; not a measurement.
{"material": "amorphous Si₅₉Ba₁₈P₁₆Ge₇ oxide", "family": "silicate glasses and oxynitrides", "design": {"base": "Si", "second": "Ba", "second_percent": 18, "third": "P", "third_percent": 16, "fourth": "Ge", "fourth_percent": 7, "nitrogen": 0}, "nominal_atomic_percent": {"Ba": 6.21, "Ge": 2.41, "O": 65.52, "P": 5.52, "Si": 20.34}, "method": "One cell of this glass, which learned potentials quenched from the melt and DFT then relaxed. One cell's values scatter about the glass's. Springs kept the hot anions from pairing. So fast a quench leaves more disorder than a real glass has, and the composition may really crystallise or unmix. VASP then calculated the cells in r²SCAN+rVV10 at one k-point, without spin. A cell counts as relaxed if no force is over 0.15 eV/Å. A learned potential proposes how the ions follow a strain or a field, and directions in which it slides are pinned. That can leave one cell's modulus a fifth too high. The moduli are Voigt's averages, an upper bound. Neighbours are counted within 1.32 times the cation's usual distance to its three nearest anions, and their means are over the cations. The mean bond length averages each kind of bond's median. The formation energy is from the elements' crystals and molecules, whose runs had their own cutoff and k-meshes, with no correction. The electrons' responses are plain r²SCAN's. The spectrum is of independent electrons on a finer mesh, with the empty bands raised by HSE06's shift. Tauc's line is fitted where α is 30,000 to 200,000 per cm, and no gap is given where it ends well below the cells' lowest transitions. The index is at 633 nm, from ε∞ in a finite field, with that spectrum's dispersion.", "check_against_measurements": {"summary": "Against measurements on dense films and bulk glasses of oxides and oxynitrides, this method's mean error, and its root-mean-square error in a change, were: density 1% low and 5% (45 cases); Young's modulus 18% low and 21% (29 cases); index 1% high and 3% (34 cases); dielectric constant κ 3% low and 37% (76 cases); Tauc gap 13% low and 23% (31 cases, and 1 with no value). Over amorphous materials of all sorts, they were 1% high and 2% for 50 bond lengths, and 1% high and 13% for 53 coordination numbers. No formation energy or thermal conductivity was compared.", "properties": {"density": {"bar": "met", "least_change_taken_as_resolved": "12%"}, "Young's modulus": {"bar": "missed, with an error in a change of 21% (23% among films), against a bar of 11% and 64% for predicting no change", "least_change_taken_as_resolved": "26%"}, "refractive index": {"bar": "missed, with an error in a change of 4.1% among films, against a bar of 3.5% and 19% for predicting no change", "least_change_taken_as_resolved": "7%"}, "dielectric constant κ": {"bar": "missed, with an error in a change of 37% (45% among films), against a bar of 15% and 90% for predicting no change", "least_change_taken_as_resolved": "45%"}, "Tauc gap": {"bar": "missed, with an error in a change of 23%, against a bar of 9% and 39% for predicting no change", "least_change_taken_as_resolved": "26%"}, "mean bond length": {"bar": "missed, with an error in a change of 2.7% among films, against a bar of 2% and 22% for predicting no change", "least_change_taken_as_resolved": "4%"}, "mean coordination number": {"bar": "missed, with an error in a change of 13% (15% among films), against a bar of 10% and 69% for predicting no change", "least_change_taken_as_resolved": "17%"}}}, "atoms_in_the_cell": {"Ba": 6, "Ge": 2, "O": 67, "P": 6, "Si": 21}, "density_g_per_cm3": 3.024, "mean_coordination": 4.657, "mean_bond_length_angstrom": 1.951, "formation_energy_ev_per_atom": -2.878, "failures": ["It gave no elastic constants. They came out unstable, which this method's noise can cause."], "structure_from_the_learned_potential": {"cubic_cell_side_angstrom": 11.548, "positions_angstrom": {"Ba": [[9.08, 6.428, 8.312], [4.674, 11.51, 8.956], [9.032, 10.891, 8.087], [1.408, 4.596, 1.987], [2.357, 6.758, 6.779], [4.046, 3.961, 10.819]], "Ge": [[7.739, 7.08, 4.751], [10.459, 3.452, 5.325]], "O": [[0.955, 11.478, 10.037], [0.335, 7.822, 5.646], [1.906, 9.813, 0.366], [9.876, 9.459, 2.34], [8.041, 1.101, 6.034], [4.454, 4.723, 6.044], [8.447, 6.357, 3.29], [0.295, 0.277, 0.987], [7.342, 7.931, 6.319], [4.632, 3.612, 3.826], [3.942, 5.693, 1.484], [4.948, 8.821, 5.434], [8.45, 10.489, 0.388], [4.75, 1.127, 2.781], [8.517, 11.194, 3.847], [9.16, 7.894, 0.428], [7.404, 2.095, 3.756], [0.753, 6.376, 8.755], [10.385, 5.805, 1.748], [10.157, 8.638, 7.323], [10.322, 1.956, 4.464], [6.346, 5.495, 7.729], [4.379, 6.01, 9.208], [6.76, 7.153, 9.458], [2.013, 7.702, 10.423], [1.413, 1.679, 3.892], [4.841, 10.046, 3.133], [8.551, 3.922, 2.315], [0.876, 2.325, 11.196], [1.494, 0.877, 6.434], [9.93, 4.113, 9.234], [9.028, 3.686, 6.303], [3.84, 8.127, 0.84], [3.342, 2.963, 1.559], [6.823, 5.575, 5.141], [0.288, 3.273, 6.363], [6.056, 3.125, 1.729], [10.52, 1.045, 7.244], [1.662, 5.246, 10.891], [11.136, 2.25, 2.103], [5.715, 2.503, 9.499], [10.31, 3.434, 0.164], [8.081, 2.15, 8.321], [11.171, 11.325, 3.558], [6.062, 0.073, 4.772], [8.018, 1.415, 1.375], [10.881, 9.728, 11.324], [9.916, 1.047, 11.198], [2.022, 7.105, 2.306], [10.002, 9.433, 4.991], [6.534, 3.229, 6.444], [9.5, 7.032, 5.502], [2.461, 4.801, 4.602], [6.38, 10.11, 7.451], [3.25, 2.587, 5.585], [3.112, 1.591, 9.999], [10.487, 4.675, 4.064], [7.467, 0.741, 10.377], [3.404, 0.09, 4.778], [9.032, 5.482, 11.086], [8.01, 3.311, 10.689], [0.979, 2.197, 8.62], [3.9, 9.538, 10.123], [5.073, 7.701, 7.618], [4.35, 7.477, 3.205], [6.842, 8.267, 3.737], [11.288, 6.834, 10.987]], "P": [[3.472, 7.047, 1.93], [9.429, 4.0, 10.625], [10.464, 8.215, 5.893], [3.628, 3.951, 4.942], [5.616, 6.633, 8.659], [1.102, 6.459, 10.222]], "Si": [[11.162, 1.779, 0.507], [2.354, 1.256, 5.149], [8.462, 0.537, 0.11], [9.892, 10.361, 3.665], [2.985, 8.839, 11.172], [9.621, 9.417, 0.744], [7.225, 2.245, 9.7], [7.525, 0.7, 4.551], [0.659, 10.701, 11.45], [5.272, 8.646, 3.837], [0.341, 1.804, 7.212], [9.997, 6.525, 0.355], [4.736, 11.485, 3.849], [6.003, 8.777, 6.71], [6.093, 4.77, 6.299], [4.617, 2.701, 2.4], [7.528, 2.682, 2.253], [1.549, 1.492, 9.961], [11.427, 1.363, 3.432], [9.412, 5.159, 2.918], [7.97, 2.543, 6.771]]}}, "structure_relaxed_by_dft": {"cubic_cell_side_angstrom": 11.565, "positions_angstrom": {"Ba": [[9.067, 6.42, 8.297], [4.863, 11.458, 9.229], [9.033, 10.925, 8.039], [1.392, 4.59, 2.01], [2.393, 6.829, 6.777], [3.98, 3.95, 10.806]], "Ge": [[7.739, 7.091, 4.75], [10.475, 3.459, 5.317]], "O": [[0.925, 11.482, 10.025], [0.323, 7.845, 5.687], [1.938, 9.841, 0.328], [9.883, 9.466, 2.358], [8.058, 1.107, 6.046], [4.451, 4.719, 6.046], [8.451, 6.356, 3.296], [0.33, 0.288, 0.971], [7.339, 7.955, 6.317], [4.634, 3.607, 3.838], [3.92, 5.702, 1.528], [4.946, 8.852, 5.451], [8.476, 10.514, 0.403], [4.777, 1.141, 2.783], [8.531, 11.208, 3.865], [9.168, 7.91, 0.428], [7.435, 2.105, 3.763], [0.796, 6.364, 8.758], [10.402, 5.827, 1.737], [10.141, 8.644, 7.34], [10.347, 1.959, 4.459], [6.32, 5.498, 7.753], [4.379, 6.044, 9.248], [6.767, 7.162, 9.465], [1.972, 7.67, 10.497], [1.421, 1.695, 3.867], [4.843, 10.072, 3.139], [8.59, 3.922, 2.303], [0.912, 2.308, 11.175], [1.443, 0.882, 6.394], [9.946, 4.134, 9.241], [9.041, 3.696, 6.301], [3.827, 8.122, 0.859], [3.355, 2.977, 1.556], [6.825, 5.586, 5.162], [0.291, 3.304, 6.363], [6.079, 3.145, 1.741], [10.515, 1.124, 7.284], [1.608, 5.227, 10.925], [11.153, 2.25, 2.083], [5.739, 2.549, 9.566], [10.38, 3.449, 0.134], [8.082, 2.161, 8.338], [11.185, 11.349, 3.546], [6.072, 0.082, 4.781], [8.029, 1.416, 1.38], [10.91, 9.735, 11.373], [9.944, 1.057, 11.222], [1.987, 7.118, 2.288], [10.037, 9.467, 5.016], [6.545, 3.235, 6.461], [9.506, 7.066, 5.498], [2.472, 4.815, 4.589], [6.385, 10.128, 7.485], [3.226, 2.604, 5.584], [3.147, 1.502, 10.019], [10.514, 4.686, 4.054], [7.497, 0.749, 10.391], [3.407, 0.107, 4.775], [9.032, 5.47, 11.114], [8.074, 3.291, 10.722], [1.055, 2.197, 8.603], [3.903, 9.42, 10.092], [5.085, 7.705, 7.625], [4.289, 7.513, 3.239], [6.817, 8.261, 3.731], [11.257, 6.822, 10.94]], "P": [[3.446, 7.059, 1.954], [9.469, 4.01, 10.637], [10.468, 8.236, 5.911], [3.626, 3.958, 4.943], [5.614, 6.648, 8.678], [1.078, 6.44, 10.236]], "Si": [[11.207, 1.793, 0.483], [2.344, 1.265, 5.14], [8.492, 0.545, 0.114], [9.91, 10.378, 3.68], [2.976, 8.799, 11.183], [9.636, 9.428, 0.763], [7.251, 2.267, 9.728], [7.539, 0.707, 4.56], [0.67, 10.714, 11.456], [5.255, 8.664, 3.847], [0.344, 1.838, 7.216], [9.996, 6.535, 0.339], [4.746, 11.517, 3.854], [6.003, 8.798, 6.727], [6.092, 4.774, 6.315], [4.635, 2.716, 2.399], [7.554, 2.693, 2.26], [1.578, 1.454, 9.946], [11.448, 1.368, 3.416], [9.432, 5.174, 2.91], [7.986, 2.552, 6.783]]}}, "run_times": ["melt and quench on the learned potential PET-MAD-S 1.6 (with VASP's single points, to correct its pressure), 6 runs (99 to 102 atoms): 7,297 to 10,544 s each on 4 vCPUs (AMD EPYC).", "r²SCAN+rVV10 relaxation in VASP, 6 runs (99 to 102 atoms): 798 to 2,152 s each on 16 vCPUs (AMD EPYC, Intel Xeon).", "r²SCAN response to a field in VASP, 4 runs (99 to 100 atoms): 989 to 2,511 s each on 16 vCPUs (AMD EPYC, Intel Xeon).", "r²SCAN+rVV10 force constants in VASP, 4 runs (99 to 100 atoms): 1,245 to 1,668 s each on 16 vCPUs (AMD EPYC, Intel Xeon).", "r²SCAN+rVV10 elastic constants in VASP, 4 runs (99 to 102 atoms): 2,203 to 3,481 s each on 16 vCPUs (AMD EPYC).", "HSE06 levels in VASP, 4 runs (99 to 100 atoms): 192 to 251 s each on 16 vCPUs (AMD EPYC).", "r²SCAN optical spectrum in VASP, 4 runs (99 to 100 atoms): 532 to 972 s each on 16 vCPUs (AMD EPYC, Intel Xeon).", "r²SCAN+rVV10 elastic constants in VASP, with no result, 2 runs: 2,038 to 2,642 s each on 16 vCPUs (AMD EPYC, Intel Xeon)."]}